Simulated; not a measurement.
{"formula": "NiAu2GaO6", "space_group": "C2/c", "property": "Bader charges", "method": {"name": "r²SCAN+U (U = 2.4 eV on Ni), with Bader's analysis of the density", "program": "our DFT code", "known_error": "In our tests on over 100 crystals, our DFT code's and VASP's mean charges of an element differed by 0.01 e in the median, and by about 0.3 e at most, in perchlorates, where our DFT code's match a calculation with all the electrons."}, "notes": ["Sites are numbered by element in the order of the structure's list, and are given only where an element's atoms differ by 0.05 e or more.", "A Bader charge is not an oxidation state: in a salt it's usually smaller, and in an alloy it also counts how the atoms share the space.", "Our own script averages the atoms' charges, and gives any maximum of the density on a bond between two like atoms of a non-metal or metalloid to those atoms.", "The values leave out spin–orbit coupling.", "The remaining notes are on the crystal's structure and ground state.", "In our tests on oxides, the gap in r²SCAN with a U missed measured ones by 0.5 eV on average, and was about as often too wide as too narrow.", "r²SCAN+U can choose the wrong magnetic order, or give one to a crystal that really has none."], "values": {"mean_charges_e": {"Ni": 1.47, "Au": 1.22, "Ga": 1.99, "O": -0.98}, "charges_of_unlike_sites_e": {"O1": -1.0, "O2": -1.01, "O3": -0.94}, "mean_basin_volumes_Å3": {"Ni": 8.0, "Au": 15.8, "Ga": 8.0, "O": 10.8}}, "structure": {"cell": {"a": 11.226, "b": 7.268, "c": 5.643, "beta": 102}, "sites": [["Ni", "4e", 0, 0.112, 0.25], ["Au", "8f", 0.2418, 0.3628, 0.2415], ["Ga", "4e", 0, 0.7031, 0.25], ["O", "8f", 0.0715, 0.2965, 0.0991], ["O", "8f", 0.0857, 0.0778, 0.6281], ["O", "8f", 0.169, 0.3843, 0.7152]], "relaxed_in": "r²SCAN+U (U = 2.4 eV on Ni)", "starting_structure": "a calculated one from the Alexandria database"}, "ground_state": {"method": "r²SCAN+U", "program": "our DFT code", "energy_above_hull_meV_per_atom": 113, "magnetic_order": "antiferromagnetic"}, "run_times": {"this_property": ["Our DFT code, r²SCAN+U single point with Bader charges (40 atoms, 96 k-points, spin-polarised): 2.0 min on 16 vCPUs (AMD EPYC)."]}}